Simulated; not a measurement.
{"formula": "Ca3In2NpN6", "space_group": "C2/m", "property": "band gap", "method": {"name": "HSE06, without phonons or spin–orbit coupling", "program": "dft", "known_error": "We have no test on such magnets, and in our tests on four magnetic dioxides of actinides HSE06 missed the measured gap by 0.3 eV on average."}, "notes": ["Whether the gap is direct is judged in the zone of the magnetic cell, which is twice as large as the crystal's primitive cell and folds its bands.", "Spin–orbit coupling, which is left out, splits a partly filled f shell, and may change this gap markedly.", "The remaining notes are on the crystal's structure and ground state.", "A partly filled 5f shell has several states in r²SCAN, and a calculation can end in one that is up to 0.1 eV per atom above the lowest, with another gap and another ranking of the magnetic orders.", "The ground state's moments on neptunium are the spins alone, without the orbital moments that spin–orbit coupling brings. The real moments on neptunium, and their order, may be quite different, or they may vanish.", "r²SCAN puts the filled 5f levels of neptunium too high and the empty ones too low, so the real gap may be much wider than r²SCAN's.", "r²SCAN can choose the wrong magnetic order, or give one to a crystal that really has none."], "caution": "The crystal's structure or ground state is in some doubt; see the notes after the results.", "values": {"band_gap_eV": 2.73, "gap_type": "indirect", "least_direct_gap_eV": 2.8, "band_gap_with_spin_orbit_eV": null}, "structure": {"cell": {"a": 5.767, "b": 10.073, "c": 5.953, "beta": 108.37}, "sites": [["Ca", "2a", 0, 0, 0], ["Ca", "4g", 0, 0.3287, 0], ["In", "4h", 0, 0.1673, 0.5], ["Np", "2d", 0, 0.5, 0.5], ["N", "4i", 0.2658, 0, 0.7237], ["N", "8j", 0.2346, 0.3427, 0.7273]], "relaxed_in": "r²SCAN", "starting_structure": "a calculated one from the Alexandria database"}, "ground_state": {"method": "r²SCAN", "program": "dft", "energy_above_hull_meV_per_atom": 24, "band_gap_eV": 1.89, "band_gap_with_spin_orbit_eV": 1.7, "magnetic_order": "antiferromagnetic", "kind_of_order_is_decided_in_this_method": false}, "notes_on_the_results": {"notes": ["HSE06 with spin–orbit coupling isn't set up here for magnets. The change that the coupling makes in r²SCAN would leave a gap of 2.54 eV, but what it does to this partly filled shell there needn't hold in HSE06.", "The remaining notes are on the crystal's structure and ground state.", "The magnetic order is undecided, since the lowest states are too close to rank with confidence.", "The gap depends on the order: in r²SCAN and on the same k-points, another state, with a net moment of 1.0 μB per formula unit, has a gap that is 0.10 eV narrower."]}, "run_times": {"this_property": ["HSE06 single point with band energies, 2 runs (24 atoms, 24 k-points, bands at 7 k-points, spin-polarised): 10 to 11 min each on 16 vCPUs (Intel Xeon).", "PBEsol+U single point, 2 runs (24 atoms, 12 k-points, spin-polarised): 39 to 43 s each on 4 vCPUs (Intel Xeon).", "PBEsol+U search for the lowest filling of the orbitals (24 atoms, 12 k-points, spin-polarised, light settings): 28 s on 4 vCPUs (Intel Xeon).", "Together these used 5.9 vCPU-hours."]}}